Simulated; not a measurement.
{"formula": "Ga2MoO6", "space_group": "P4_2/mnm", "property": "band gap", "method": {"name": "HSE06, without phonons or spin–orbit coupling, but for the values that name the coupling", "program": "dft", "known_error": "In our tests on 31 oxides and halides of Zn, Cd, Ga, In, Ge, Sn or Sb, HSE06's gap was nearly always narrower than the measured one, by 0.55 eV on average."}, "structure": {"cell": {"a": 4.58, "c": 8.853}, "sites": [["Ga", "4e", 0, 0, 0.3364], ["Mo", "2a", 0, 0, 0], ["O", "4f", 0.2986, 0.2986, 0], ["O", "8j", 0.3041, 0.3041, 0.3393]], "relaxed_in": "r²SCAN", "starting_structure": "a calculated one from the Alexandria database"}, "values": {"band_gap_eV": 2.0, "gap_type": "direct", "valence_top_at": "Γ", "conduction_bottom_at": "Γ", "least_direct_gap_eV": 2.0, "band_gap_with_spin_orbit_eV": 2.0}, "ground_state": {"method": "r²SCAN", "program": "dft", "energy_above_hull_meV_per_atom": 72, "band_gap_eV": 1.01, "magnetic_order": "none"}, "notes_on_the_results": {"notes": ["Spin–orbit coupling doesn't change the gap in r²SCAN on this structure, and so is taken not to change HSE06's."]}, "run_times": {"this_property": ["HSE06 single point with band energies (18 atoms, 72 k-points, bands at 1 k-point): 25 s on 16 vCPUs (Intel Xeon).", "r²SCAN+SOC single point with band energies (18 atoms, 75 k-points, with a search for the band edges over many further k-points): 9 s on 16 vCPUs (AMD EPYC).", "Together these used 9.1 vCPU-minutes.", "Of these, the runs added for a study of the band edges with spin–orbit coupling (methods run: r²SCAN+SOC) used 2.4 vCPU-minutes.", "A calculation may also rest on runs that weren't added for it."]}}